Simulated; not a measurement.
{"formula": "FrLiMoO4", "space_group": "F-43m", "property": "band gap", "method": {"name": "HSE06, without phonons or spin–orbit coupling, but for the values that name the coupling", "program": "dft"}, "notes": ["The remaining notes are on the crystal's structure and ground state.", "Nearly all the compounds of Fr from which the hull is built are copies of like elements' compounds, so a missing competing phase is likelier than usual."], "values": {"band_gap_eV": 5.94, "gap_type": "direct", "valence_top_at": "Γ", "conduction_bottom_at": "Γ", "least_direct_gap_eV": 5.94, "band_gap_with_spin_orbit_eV": 5.94}, "structure": {"cell": {"a": 8.448}, "sites": [["Fr", "4a", 0, 0, 0], ["Li", "4c", 0.25, 0.25, 0.25], ["Mo", "4b", 0.5, 0.5, 0.5], ["O", "16e", 0.3794, 0.3794, 0.3794]], "relaxed_in": "r²SCAN+U (U = 2.7 eV on Mo)", "starting_structure": "a guess, made by putting other elements into another crystal's structure, with its cell estimated from like compounds, by learned potentials and a fit to DFT's volumes"}, "ground_state": {"method": "r²SCAN+U", "program": "dft", "energy_above_hull_meV_per_atom": 0, "band_gap_eV": 4.91, "band_gap_with_spin_orbit_eV": 4.91, "magnetic_order": "none"}, "notes_on_the_results": {"notes": ["The valence bands are as high at L, to within 0.01 eV.", "Spin–orbit coupling doesn't change the gap in r²SCAN on this structure, and so is taken not to change HSE06's."], "on_the_method": {"known_error": "In our tests on 35 oxides of early transition metals to which it gave over 4 eV, HSE06's gap was always wider than the measured one, mostly an edge of absorption, by 1.0 eV on average."}}, "run_times": {"this_property": ["HSE06 single point (7 atoms, 4×4×4 k-mesh): 10 s on 16 vCPUs (Intel Xeon).", "r²SCAN single point, 2 runs (7 atoms): 6 s (4×4×4 k-mesh) and 12 s (7×7×7 k-mesh) on 4 vCPUs (Intel Xeon).", "r²SCAN single point with band energies, 3 runs (7 atoms, 4×4×4 k-mesh): from 9 s (bands at 21 k-points) to 15 s (bands at 34 k-points) on 4 vCPUs (Intel Xeon), summing to 33 s.", "r²SCAN+SOC single point with band energies (7 atoms, 4×4×4 k-mesh, with a search for the band edges over many further k-points): 36 s on 16 vCPUs (Intel Xeon).", "Together these used 16 vCPU-minutes.", "Of these, the runs added for a hybrid functional (methods run: HSE06) used 2.7 vCPU-minutes.", "Of these, the runs added for a study of the band edges with spin–orbit coupling (methods run: r²SCAN, r²SCAN+SOC) used 13 vCPU-minutes.", "A calculation may also rest on runs that weren't added for it."]}}